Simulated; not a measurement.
{"formula": "HfTaIr6", "space_group": "P4/mmm", "property": "optical response and colour of a metal", "method": {"name": "r²SCAN", "program": "dft", "known_error": "In our tests on 21 metals, its reflectance near 633 nm missed the measured one by 4 percentage points in the median, but by 19 to 28 in copper, TiN and AuAl₂, and in an earlier test by 38 in VN."}, "notes": ["The spectrum is that of independent particles, without local fields or spin–orbit coupling. The free electrons' damping isn't calculated, but taken as 0.1 eV. The transitions between bands are smeared by 0.1 eV, and their lifetimes, which would smooth peaks and dips, are left out.", "A reflectance is a flat surface's at normal incidence, and the colour is that of its mirror reflection in daylight. They and ε are means over polarisations. The film is free-standing and has that mean ε, and the sunlight is AM1.5G. The sphere is far smaller than the wavelength, and a value for a range is a mean over photon energy. The dip is the lowest clear local minimum from 390 to 750 nm, and its place is only rough.", "The lowest plasmon is taken as the first energy at which ε₁ rises through zero with an ε₂ under 2, or under 5 if that zero is sharp. The strongest peak of energy loss can lie far higher. Over 8 eV ε₁ often grazes zero, so the plasmon can be many eV wide, and another zero could have counted. Its energy hasn't been tested against measurement."], "values": {"unscreened_plasma_energy_of_free_electrons_eV": 5.55, "polarisation_of_plasmon_and_onset": "none, as they are those of the mean ε", "lowest_plasmon_eV": 14.4, "interband_onset_eV": null, "reflectance_percent": {"450 nm": 58, "550 nm": 51, "633 nm": 48, "650 nm": 48}, "permittivity_at_633_nm": {"ε1": 13, "ε2": 20}, "dip_in_reflectance": {"wavelength_nm": 700, "reflectance_percent": 47}, "interband_ε2": {"0.5 eV": 29, "0.75 eV": 25, "1 eV": 25, "1.25 eV": 36, "1.5 eV": 23, "2 eV": 19, "3 eV": 29, "5 eV": 14}, "colour_CIELAB": {"L*": 77, "a*": -1, "b*": -6, "C*": 6}, "sunlight_absorbed_by_an_opaque_piece_percent": 43, "daylight_through_a_10_nm_film_percent": 18, "width_of_hyperbolic_range_eV": 0.0, "absorption_of_a_small_sphere_in_water_um2_per_um3": {"400 to 700 nm": 7.0, "700 to 1350 nm": 5.0}, "mean_interband_ε2_from_800_to_2500_nm": 28}, "structure": {"cell": {"a": 5.546, "c": 3.915}, "sites": [["Hf", "1a", 0, 0, 0], ["Ta", "1c", 0.5, 0.5, 0], ["Ir", "2f", 0, 0.5, 0], ["Ir", "4k", 0.2544, 0.2544, 0.5]], "relaxed_in": "r²SCAN", "starting_structure": "a guess, made by putting other elements into another crystal's structure, and relaxing or resizing it with learned potentials"}, "ground_state": {"method": "r²SCAN", "program": "dft", "energy_above_hull_meV_per_atom": 0, "magnetic_order": "none"}, "notes_on_the_results": {"notes": ["The free electrons' plasma energy is 5.55 eV (5.5 across c and 5.6 along c). The mean ε₁ first rises through zero at 0.95 eV, but with an ε₂ of 28 that is too damped to count as a plasmon. The lowest zero that is sharp, or has little loss, is the plasmon at 14.40 eV.", "Up to 8 eV, the mean ε₂ of the transitions between bands has local peaks of 38 at 1.2 eV and 34 at 2.8 eV. It is already over 1 at 0.3 eV, the lowest energy that is looked at, so no onset is given. A clear window, in which it stays under 1 just above the plasmon, is looked for only where the plasmon lies under 5 eV.", "Between 0.5 and 5 eV, a small sphere of it in water absorbs with its most prominent peak at 1.64 eV, where its cross-section for each volume is 7.7 μm² per μm³ and ε is 4.2 + 19i for the polarisation that absorbs most. By 5 eV that cross-section has risen further, to 33. The sphere's plasmon needs ε₁ near −3.5 and a small ε₂.", "From 1.38 eV to 1.54 eV, ε₁ is negative for one polarisation and positive for another, and that is the widest of several such stretches. But to count as hyperbolic it has to be larger in size than ε₂ in both, and no such range is 0.05 eV wide. Within that stretch it comes nearest at 1.49 eV, where ε is 1.7 + 24i across c and −1.8 + 26i along c."]}, "run_times": {"this_property": ["r²SCAN single point with independent-particle optics (8 atoms, 504 k-points, 78 empty bands, k·p interpolation between the k-points): 47 min on 4 vCPUs (AMD EPYC)."]}}